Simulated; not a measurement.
{"material": "4 layers of InSe, stacked as AbbA BaaB AbbA BaaB", "series": ["4 layers of InSe: the stacking changes"], "method": "Plane-wave PAW DFT in VASP, with static nuclei and a dipole correction, for a free-standing stack. It's relaxed in r²SCAN+rVV10 at 380 eV and 9×9 k-points, and again in each of rev-vdW-DF2, optB86b-vdW and LDA, on that method's own lattice. The lattice is the lone layer's. HSE06-D3(BJ) gives single points on the r²SCAN+rVV10 structures, at 350 eV and 6×6 k-points. Levels are generalised Kohn–Sham ones, on the mesh and the lines of symmetry, or for HSE06 on its mesh and at the main method's edges and valleys. Spin–orbit coupling is left out unless it's named, and starts with spin were tried in r²SCAN+rVV10. Each layer's type of structure is assumed, and it may never have been made in that form. The stacking is chosen, and keeps its threefold symmetry. It needn't be the lowest. The FFT grids are set by hand, so that compared runs share them, and VASP warns wherever one is under its accurate size.", "definitions": "A stacking's letters are its planes' sites from the bottom, with capitals for the anions and a space between layers. Two layers are parallel if the sites run the same way from the first plane of each to its second. The binding energy is against the layers alone on the same lattice, per area of one interface, and a spacing is between the facing planes of atoms. The potential's step is the electrostatic potential in the vacuum above less that below, and so is positive where the dipole points up. An electron's vacuum level is that much higher below than above. The polarisation is the dipole per area, which is ε₀ times the step. The moved electrons are those that cross the middle of a gap as the layers are put together.", "known_errors": ["Against measurements, r²SCAN+rVV10's mean absolute error, as a share of their mean, is 16% for the steps of BN's and four dichalcogenides' parallel stacks of 2 to 6 layers (chiefly Wang et al., arXiv:2108.07659, and Cao et al., arXiv:2407.20303; 14 values, mostly too low; 18% in changes between like cases, with 13 of 16 the right way; mark met); 0.3% for hexagonal layers' lattice constants, against their bulk crystals' (11 values, mostly too high; 2.2% in changes between like cases, with 53 of 53 the right way; mark met); 1.6% for the distances between layers' middles, against their bulk crystals' (13 values, mostly too high; 3.4% in changes between like cases, with 67 of 67 the right way; mark met). The marks are our own, and were set beforehand.", "r²SCAN+rVV10's steps are 10% off measured ones in bilayers and 20% in thicker stacks, for BN and dichalcogenides. It puts MoS₂'s above those of WS₂, MoSe₂ and WSe₂, where the one study of all four puts it lowest.", "The LDA has no long-range dispersion. Its binding energies in an early sample of bilayers differ from r²SCAN+rVV10's by 34% (144 cases, mostly below, and 50% at worst).", "Band edges and gaps weren't checked against measurements. These methods' gaps, HSE06's included, are usually under a free layer's quasiparticle gap."], "layers": [{"layer": "InSe", "structure": "of GaSe's type", "r²SCAN+rVV10": {"own_lattice_constant_A": 4.005, "strain_percent": 0.0, "size_of_its_own_step_V": 0.0}}], "each_layer_against_the_one_below": ["antiparallel", "antiparallel", "antiparallel"], "lattice_constant_A": {"r²SCAN+rVV10": 4.005, "rev-vdW-DF2": 4.035, "optB86b-vdW": 4.022, "LDA": 3.951}, "binding_energy_meV_per_A2": {"r²SCAN+rVV10": 14.82, "LDA": 9.81}, "spacings_from_the_bottom_A": {"r²SCAN+rVV10": [3.162, 3.159, 3.162], "rev-vdW-DF2": [3.075, 3.069, 3.075], "optB86b-vdW": [3.074, 3.07, 3.074], "LDA": [2.955, 2.956, 2.955]}, "potential's_step_mV": {"r²SCAN+rVV10": 0.0, "rev-vdW-DF2": 0.0, "optB86b-vdW": 0.0, "LDA": 0.0, "HSE06-D3(BJ)": 0.0}, "methods_agree_on_its_sign": "too small to tell", "polarisation_pC_per_m": {"r²SCAN+rVV10": 0.0, "rev-vdW-DF2": 0.0, "optB86b-vdW": 0.0, "LDA": 0.0, "HSE06-D3(BJ)": 0.0}, "rise_of_the_mean_potential_at_the_atoms_from_each_layer_to_the_next_mV": {"r²SCAN+rVV10": [13.2, 0.0, -13.3], "rev-vdW-DF2": [19.0, 0.0, -19.1], "rev-vdW-DF2 with spin–orbit coupling": [19.1, 0.0, -19.1], "optB86b-vdW": [17.8, 0.0, -17.8], "LDA": [17.7, 0.0, -17.7], "HSE06": [12.6, 0.0, -12.6]}, "electrons_moved_up_across_each_gap_1e12_per_cm2": {"r²SCAN+rVV10": [-0.11, 0.0, 0.11]}, "gap_eV": {"r²SCAN+rVV10": 1.203, "rev-vdW-DF2": 0.632, "rev-vdW-DF2 with spin–orbit coupling": 0.616, "optB86b-vdW": 0.709, "LDA": 0.728, "HSE06": 1.536}, "valence_and_conduction_edges_against_the_vacuum_above_eV": {"r²SCAN+rVV10": [-5.748, -4.545], "rev-vdW-DF2": [-5.664, -5.031], "rev-vdW-DF2 with spin–orbit coupling": [-5.638, -5.022], "optB86b-vdW": [-5.638, -4.929], "LDA": [-5.595, -4.867], "HSE06": [-5.957, -4.421]}, "their_places": {"r²SCAN+rVV10": ["0.11 of the way from Γ to K, with 15%, 35%, 35% and 15% on the layers from the bottom", "Γ, with 20%, 30%, 30% and 20% on the layers from the bottom"], "rev-vdW-DF2 with spin–orbit coupling": ["0.17 of the way from Γ to M, with 16%, 34%, 34% and 16% on the layers from the bottom", "Γ, with 23%, 27%, 27% and 23% on the layers from the bottom"], "HSE06": ["0.11 of the way from Γ to K, with 15%, 35%, 35% and 15% on the layers from the bottom", "Γ, with 19%, 31%, 31% and 19% on the layers from the bottom"]}, "r²SCAN+rVV10_structure": {"cell_A": [[3.4685, -2.0026, 0.0], [3.4685, 2.0026, 0.0], [0.0, 0.0, 45.0]], "fractional_positions": {"Se": "0.0000 0.0000 0.1570; 0.0000 0.0000 0.2758; 0.3333 0.3333 0.3461; 0.3333 0.3333 0.4649; 0.0000 0.0000 0.5351; 0.0000 0.0000 0.6539; 0.3333 0.3333 0.7242; 0.3333 0.3333 0.8430", "In": "0.3333 0.3333 0.1854; 0.3333 0.3333 0.2474; 0.0000 0.0000 0.3745; 0.0000 0.0000 0.4365; 0.3333 0.3333 0.5635; 0.3333 0.3333 0.6255; 0.0000 0.0000 0.7526; 0.0000 0.0000 0.8146"}}, "run_times": ["r²SCAN+rVV10 relaxation in VASP, 3 runs (4 atoms): 139 to 314 s each on 8 vCPUs (AMD EPYC, Intel Xeon).", "r²SCAN+rVV10 relaxation in VASP (16 atoms): 2,258 s on 16 vCPUs (AMD EPYC).", "r²SCAN+rVV10 single point and bands in VASP (16 atoms): 1,318 s on 32 vCPUs (AMD EPYC).", "rev-vdW-DF2 relaxation in VASP, 2 runs (4 atoms): 170 to 203 s each on 8 vCPUs (AMD EPYC).", "rev-vdW-DF2 relaxation in VASP (16 atoms): 481 s on 16 vCPUs (AMD EPYC).", "rev-vdW-DF2 single point and bands in VASP (16 atoms): 262 s on 16 vCPUs (AMD EPYC).", "rev-vdW-DF2 single point and bands with spin–orbit coupling in VASP (16 atoms): 1,145 s on 32 vCPUs (AMD EPYC).", "optB86b-vdW relaxation in VASP, 2 runs (4 atoms): 135 to 178 s each on 8 vCPUs (AMD EPYC).", "optB86b-vdW relaxation in VASP (16 atoms): 522 s on 16 vCPUs (AMD EPYC).", "optB86b-vdW single point and bands in VASP (16 atoms): 321 s on 16 vCPUs (AMD EPYC).", "LDA relaxation in VASP, 2 runs (4 atoms): 49 to 68 s each on 8 vCPUs (AMD EPYC).", "LDA relaxation in VASP (16 atoms): 289 s on 16 vCPUs (AMD EPYC).", "LDA single point and bands in VASP (16 atoms): 399 s on 16 vCPUs (AMD EPYC).", "r²SCAN+rVV10 single points with spin in VASP (16 atoms): 1,655 s on 16 vCPUs (AMD EPYC).", "r²SCAN+rVV10 single points of the layers, together and alone, in VASP (16 atoms): 1,269 s on 16 vCPUs (AMD EPYC).", "HSE06-D3(BJ) single point in VASP (16 atoms): 1,767 s on 32 vCPUs (Intel Xeon)."]}